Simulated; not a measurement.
{"formula": "Ba2Pd8P", "space_group": "Amm2", "property": "electric field gradients and quadrupole couplings", "method": {"name": "r²SCAN", "program": "dft", "known_error": "In our tests on 74 crystals, 83 quadrupole couplings of various elements lay typically 10% from the measured ones, and within 25% four times in five, though small ones can be far off."}, "notes": ["The gradients are for atoms at rest. Vzz is the tensor's principal value of largest size. A coupling is the size of eQVzz/h, for the isotope's tabulated quadrupole moment Q (Stone, IAEA, INDC(NDS)-0833, 2021). A site's number counts its element's sites in the structure's order."], "caution": "Some of these results are doubtful; see the notes after them.", "structure": {"cell": {"a": 4.355, "b": 18.167, "c": 5.412}, "sites": [["Ba", "4d", 0, 0.1205, 0], ["Pd", "2a", 0, 0, 0.4948], ["Pd", "2b", 0.5, 0, 0.8711], ["Pd", "4d", 0, 0.2057, 0.4972], ["Pd", "4e", 0.5, 0.1116, 0.5015], ["Pd", "4e", 0.5, 0.2495, 0.2463], ["P", "2b", 0.5, 0, 0.308]], "relaxed_in": "r²SCAN", "starting_structure": "a guess, made by putting other elements into another crystal's structure, and relaxing or resizing it with learned potentials"}, "values": {"sites": {"Ba": {"Vzz_1e21_V_per_m2": -4.55, "asymmetry": 0.38, "Vzz_axis": "towards a neighbouring Pd", "isotope": "137Ba", "quadrupole_coupling_size_MHz": 26.0, "highest_NQR_line_MHz": 13.3}, "Pd1": {"Vzz_1e21_V_per_m2": null}, "Pd2": {"Vzz_1e21_V_per_m2": null}, "Pd3": {"Vzz_1e21_V_per_m2": null}, "Pd4": {"Vzz_1e21_V_per_m2": null}, "Pd5": {"Vzz_1e21_V_per_m2": null}, "P": {"Vzz_1e21_V_per_m2": 1.93, "asymmetry": 0.7}}}, "ground_state": {"method": "r²SCAN", "program": "dft", "energy_above_hull_meV_per_atom": 0, "magnetic_order": "none"}, "notes_on_the_results": {"notes": ["In 10²¹ V/m², Vzz comes out as +6.84 (asymmetry 0.47) at Pd1, −11.3 (asymmetry 0.35) at Pd2, −6.27 (asymmetry 0.59) at Pd3, +7.15 (asymmetry 0.71) at Pd4 and −5.45 (asymmetry 0.52) at Pd5. That isn't given as a value, since it's what is left of large parts that cancel, on which our codes have disagreed.", "At P, a coarser mesh of k-points may change the gradient by up to a quarter, or by 0.04 × 10²¹ V/m² where it is small."]}, "run_times": {"this_property": ["r²SCAN single point with electric field gradients (11 atoms, 864 k-points): 35 s on 16 vCPUs (AMD EPYC).", "r²SCAN single point with electric field gradients (11 atoms, 432 k-points): 68 s on 4 vCPUs (AMD EPYC).", "Together these used 14 vCPU-minutes."]}}